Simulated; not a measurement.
{"formula": "AgVF6", "space_group": "P4_2/mcm", "property": "electric field gradients and quadrupole couplings", "method": {"name": "r²SCAN", "program": "dft", "known_error": "In our tests on 74 crystals, 83 quadrupole couplings of various elements lay typically 10% from the measured ones, and within 25% four times in five, though small ones can be far off."}, "notes": ["The gradients are for atoms at rest. Vzz is the tensor's principal value of largest size. A coupling is the size of eQVzz/h, for the isotope's tabulated quadrupole moment Q (Stone, IAEA, INDC(NDS)-0833, 2021). A site's number counts its element's sites in the structure's order.", "The remaining notes are on the crystal's structure and ground state.", "r²SCAN puts Cu's and Ag's filled d levels too high, so such a compound's gap is typically 1 to 2 eV too narrow, and can close."], "caution": "The crystal's structure or ground state is in some doubt; see the notes after the results.", "structure": {"cell": {"a": 4.79, "c": 9.139}, "sites": [["Ag", "2b", 0, 0, 0.25], ["V", "2c", 0.5, 0.5, 0], ["F", "4i", 0.236, 0.236, 0], ["F", "8o", 0.3128, 0.3128, 0.3624]], "relaxed_in": "r²SCAN", "starting_structure": "a guess, made by putting other elements into another crystal's structure, and relaxing or resizing it with learned potentials"}, "values": {"sites": {"Ag": {"Vzz_1e21_V_per_m2": 1.43, "asymmetry": 0.0}, "V": {"Vzz_1e21_V_per_m2": 0.091, "asymmetry": 0.72, "Vzz_axis": "along c", "isotope": "51V", "quadrupole_coupling_size_MHz": 0.115, "highest_NQR_line_MHz": 0.023}, "F1": {"Vzz_1e21_V_per_m2": 6.45, "asymmetry": 0.44}, "F2": {"Vzz_1e21_V_per_m2": 9.02, "asymmetry": 0.02}}}, "ground_state": {"method": "r²SCAN", "program": "dft", "energy_above_hull_meV_per_atom": 7, "magnetic_order": "none"}, "notes_on_the_results": {"notes": ["By Löwdin's projections, V's d orbitals hold 2.91 electrons, and dxy + dx²−y² − (dxz + dyz)/2 − dz² is −0.02, with z along the axis of Vzz. These counts move charge from anions to cations, so they compare only between sites with like neighbours, and to about 0.03 electron. A positive imbalance makes Vzz more positive, but uneven p orbitals, which aren't counted, often outweigh it.", "The remaining notes are on the crystal's structure and ground state.", "The crystal lies 7 meV per atom above another structure of this formula, one from Alexandria in space group R-3."]}, "run_times": {"this_property": ["r²SCAN single point with electric field gradients (16 atoms, 192 k-points): 10 s on 4 vCPUs (AMD EPYC).", "r²SCAN single point (16 atoms, 192 k-points): 11 s on 4 vCPUs (AMD EPYC).", "Together these used 84 vCPU-seconds."]}}